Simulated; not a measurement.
{"formula": "CaMg2Si2", "space_group": "I4/mmm", "property": "electric field gradients and quadrupole couplings", "method": {"name": "r²SCAN", "program": "dft", "known_error": "In our tests on 74 crystals, 83 quadrupole couplings of various elements lay typically 10% from the measured ones, and within 25% four times in five, though small ones can be far off."}, "notes": ["The gradients are for atoms at rest. Vzz is the tensor's principal value of largest size. A coupling is the size of eQVzz/h, for the isotope's tabulated quadrupole moment Q (Stone, IAEA, INDC(NDS)-0833, 2021)."], "caution": "Some of these results are doubtful; see the notes after them.", "values": {"sites": {"Ca": {"Vzz_1e21_V_per_m2": 0.4, "asymmetry": 0.0, "isotope": "43Ca", "quadrupole_coupling_size_MHz": 0.396, "highest_NQR_line_MHz": 0.085}, "Mg": {"Vzz_1e21_V_per_m2": -0.4, "asymmetry": 0.0, "Vzz_axis": "along c", "isotope": "25Mg", "quadrupole_coupling_size_MHz": 1.9, "highest_NQR_line_MHz": 0.571}, "Si": {"Vzz_1e21_V_per_m2": 2.31, "asymmetry": 0.0}}}, "structure": {"cell": {"a": 4.376, "c": 11.155}, "sites": [["Ca", "2a", 0, 0, 0], ["Mg", "4d", 0, 0.5, 0.25], ["Si", "4e", 0, 0, 0.393]], "relaxed_in": "r²SCAN", "starting_structure": "a calculated one from the Open Quantum Materials Database"}, "ground_state": {"method": "r²SCAN", "program": "dft", "energy_above_hull_meV_per_atom": 29, "magnetic_order": "none"}, "notes_on_the_results": {"notes": ["At Ca and Si, a coarser mesh of k-points may change the gradient by up to a quarter, or by 0.04 × 10²¹ V/m² where it is small."]}, "run_times": {"this_property": ["r²SCAN single point with electric field gradients, 2 runs (5 atoms): 10 s (1,728 k-points) and 17 s (4,000 k-points) on 4 vCPUs (AMD EPYC)."]}}